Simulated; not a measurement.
{"property": "energy of a planar fault", "host": "BN", "host_structure": "wurtzite", "fault": "inversion domain boundary of Holt's type on (1 0 -1 0)", "series": ["The inversion domain boundary of Holt's type on (1 0 -1 0) in wurtzite crystals", "Planar faults in wurtzite BN"], "definition": "The energy is the excess over the perfect crystal, for each unit of the fault's area. The two elements change places across the boundary, so that as built like atoms bond, as many of each.", "method": "r²SCAN, with plane waves and PAW, in a periodic cell of 112 atoms with no vacuum, and two boundaries in its 62 Å. The learned potential PET-MAD relaxed 4 shaken starts, and 4 in cells doubled in the plane. r²SCAN relaxed the ideal structure, the potential's lowest and a shake of the best, with the atoms and the cell's third vector free. No atom was added or removed. The plane waves faded out smoothly about a cutoff of 510 eV, with Gaussian smearing of 0.01 eV, and energies are taken to zero width. It was relaxed on 11×7×1 k-points, and its energy is on 18×11×1. The DFT code's search for lower electronic states ran on each final structure, and included magnetic ones. HSE06, PBEsol and LDA repeated it as single points on r²SCAN's structures, at 480, 480 and 480 eV. The structures were scaled by 0.999 for PBEsol and 0.992 for LDA, which brings the pure host to that functional's own volume. HSE06 took the coarser mesh, and its energies add r²SCAN's change from that to the finer one. TASK gave band edges alone. There is no spin–orbit coupling, and no vibration or temperature. Neighbours are listed out to 1.90 Å, or to 1.22 times the nearest one's distance if that is more.", "known_errors": "Boundaries of this sort haven't been checked against measurements. Cells half as long again moved 14 faults' energies by 1.2 mJ/m² (0.5%) on average, and at most by 9 (2.5%). A search with about three times the starts changed none of 19 boundaries drawn at random.", "fault_energy_mJ_per_m2": {"r2SCAN": 5538, "HSE06": 5509, "PBEsol": 5222, "LDA": 5372}, "agreement": "The methods agree on the sign. They span 316, or 6% of their mean size.", "band_edges": {"about": "These are one-electron levels of the repeated cell, with no exciton. Each shift is from the perfect crystal's edge, aligned by the atoms' potentials midway between faults, and a narrowing over the gap means that the bands overlap. r²SCAN looked for the edges at the crystal's valleys and along lines of the plane's zone, and the other functionals took its best k-points, which are in the cell's first two reciprocal vectors. A share is a level's within 4 Å of a fault's middle, where 29% of the atoms lie. A level that the fault binds weakly or repels depends on the faults' spacing. A shift away from the gap comes from the repetition, and a lone fault has none. Against 12 measured falls of an exciton's energy at stacking faults, HSE06's narrowing had a median error of 23% (0.03 eV). It was within 15% for six of seven faults in 4H-SiC and 78% too large for the (4,1) fault, and 31 to 52% too small in GaN, ZnO and GaAs. Other boundaries' levels weren't checked. Cells half as long again moved five narrowings by 0.02 eV (14%) on average, and more than doubled 3C-SiC's, which is polar.", "HSE06": {"perfect_gap_eV": 6.521, "narrowing_eV": 1.41, "last_filled_level": {"shift_eV": 1.261, "share_near_a_fault": 0.95, "k_in_the_plane": [0.0, 0.0]}, "first_empty_level": {"shift_eV": -0.149, "share_near_a_fault": 0.96, "k_in_the_plane": [0.5, 0.5]}}, "r2SCAN": {"perfect_gap_eV": 5.735, "narrowing_eV": 1.767, "last_filled_level": {"shift_eV": 1.261, "share_near_a_fault": 0.95, "k_in_the_plane": [0.0, 0.0]}, "first_empty_level": {"shift_eV": -0.506, "share_near_a_fault": 0.97, "k_in_the_plane": [0.5, 0.5]}}, "TASK": {"perfect_gap_eV": 6.301, "narrowing_eV": 2.124, "last_filled_level": {"shift_eV": 1.411, "share_near_a_fault": 0.95, "k_in_the_plane": [0.0, 0.0]}, "first_empty_level": {"shift_eV": -0.713, "share_near_a_fault": 0.98, "k_in_the_plane": [0.5, 0.5]}}, "agreement_on_the_narrowing": "The methods agree on the sign. They span 0.714, or 40% of their mean size."}, "at_the_fault_r2SCAN": {"energy_for_each_cell_of_the_plane_meV": 3699.7, "area_of_that_cell_ang2": 10.7, "on_the_coarser_mesh_mJ_per_m2": 5538, "expansion_along_the_normal_ang": 0.072, "nearest_inequivalent_atoms": [{"element": "B", "height_ang": -5.18, "neighbours_ang": "1 N at 1.550, 2 N at 1.560, 1 N at 1.578", "bader_charge_e": 2.27}, {"element": "N", "height_ang": -5.17, "neighbours_ang": "3 B at 1.563, 1 B at 1.578", "bader_charge_e": -2.26}, {"element": "N", "height_ang": -3.72, "neighbours_ang": "1 B at 1.550, 2 B at 1.561, 1 B at 1.572", "bader_charge_e": -2.27}, {"element": "B", "height_ang": -3.7, "neighbours_ang": "1 N at 1.564, 3 N at 1.571", "bader_charge_e": 2.26}, {"element": "B", "height_ang": -2.98, "neighbours_ang": "1 N at 1.528, 2 N at 1.561, 1 N at 1.582", "bader_charge_e": 2.27}, {"element": "N", "height_ang": -2.95, "neighbours_ang": "3 B at 1.570, 1 B at 1.582", "bader_charge_e": -2.24}, {"element": "N", "height_ang": -1.55, "neighbours_ang": "1 B at 1.528, 1 B at 1.552, 2 B at 1.564", "bader_charge_e": -2.27}, {"element": "B", "height_ang": -1.48, "neighbours_ang": "1 N at 1.552, 1 N at 1.569, 2 N at 1.577", "bader_charge_e": 2.26}, {"element": "B", "height_ang": -0.78, "neighbours_ang": "2 N at 1.564, 1 N at 1.596, 1 B at 1.670", "bader_charge_e": 1.52}, {"element": "N", "height_ang": -0.74, "neighbours_ang": "1 N at 1.538, 2 B at 1.577, 1 B at 1.596", "bader_charge_e": -1.54}]}, "starts_on_the_coarser_mesh_r2SCAN": [{"start": "the ideal structure", "atoms": 112, "energy_mJ_per_m2": 5538, "sideways_move_from_the_ideal_ang": 0.08, "ended": "as the one given"}, {"start": "the potential's lowest", "atoms": 112, "energy_mJ_per_m2": 5538, "sideways_move_from_the_ideal_ang": 0.08}, {"start": "a shake of the best", "atoms": 112, "energy_mJ_per_m2": 5538, "sideways_move_from_the_ideal_ang": 0.08}], "perfect_crystal_r2SCAN": {"space_group": "P6_3mc (186)", "unstrained_cell_to_which_the_indices_refer": {"a_ang": 2.544, "b_ang": 2.544, "c_ang": 4.208, "alpha": 90.0, "beta": 90.0, "gamma": 120.0}, "bulk_modulus_at_fixed_shape_and_sites_GPa": 391, "unstrained_gap_eV": 5.74, "atoms": [{"element": "B", "neighbours_ang": "3 N at 1.561, 1 N at 1.576", "bader_charge_e": 2.26}, {"element": "N", "neighbours_ang": "3 B at 1.561, 1 B at 1.576", "bader_charge_e": -2.26}]}, "structure_r2SCAN": {"space_group": "Pbam (55)", "cell_ang": [[2.544, 0.0, 0.0], [0.0, 4.208, 0.0], [0.0, 0.0, 61.83]], "atoms_ang": ["B 0.000 4.161 0.663", "N 0.000 2.585 0.662", "B 1.272 2.057 1.397", "N 1.272 0.481 1.397", "B 1.272 4.161 2.866", "N 1.272 2.585 2.866", "B 0.000 2.057 3.600", "N 0.000 0.481 3.601", "B 0.000 4.161 5.069", "N 0.000 2.585 5.068", "B 1.272 2.057 5.803", "N 1.272 0.481 5.804", "B 1.272 4.161 7.274", "N 1.272 2.585 7.270", "B 0.000 2.057 8.004", "N 0.000 0.481 8.010", "B 0.000 4.159 9.479", "N 0.000 2.584 9.470", "B 1.272 2.058 10.204", "N 1.272 0.480 10.219", "B 1.272 4.154 11.689", "N 1.272 2.582 11.663", "B 0.000 2.061 12.402", "N 0.000 0.479 12.440", "B 0.000 4.128 13.905", "N 0.000 2.577 13.840", "B 1.272 2.077 14.601", "N 1.272 0.482 14.649", "N 1.272 4.244 16.122", "B 1.272 2.649 16.170", "N 0.000 2.148 16.931", "B 0.000 0.598 16.866", "N 0.000 4.246 18.332", "B 0.000 2.665 18.369", "N 1.272 2.143 19.109", "B 1.272 0.571 19.082", "N 1.272 4.245 20.552", "B 1.272 2.668 20.567", "N 0.000 2.141 21.302", "B 0.000 0.566 21.292", "N 0.000 4.245 22.762", "B 0.000 2.668 22.767", "N 1.272 2.141 23.501", "B 1.272 0.565 23.498", "N 1.272 4.245 24.967", "B 1.272 2.668 24.969", "N 0.000 2.141 25.703", "B 0.000 0.564 25.702", "N 0.000 4.244 27.171", "B 0.000 2.668 27.171", "N 1.272 2.140 27.906", "B 1.272 0.564 27.905", "N 1.272 4.244 29.374", "B 1.272 2.668 29.374", "N 0.000 2.140 30.109", "B 0.000 0.564 30.109", "N 0.000 4.244 31.577", "B 0.000 2.668 31.578", "N 1.272 2.140 32.312", "B 1.272 0.564 32.312", "N 1.272 4.244 33.780", "B 1.272 2.668 33.781", "N 0.000 2.140 34.515", "B 0.000 0.564 34.515", "N 0.000 4.245 35.983", "B 0.000 2.668 35.984", "N 1.272 2.141 36.719", "B 1.272 0.564 36.718", "N 1.272 4.245 38.185", "B 1.272 2.669 38.189", "N 0.000 2.141 38.925", "B 0.000 0.564 38.919", "N 0.000 4.245 40.385", "B 0.000 2.670 40.394", "N 1.272 2.141 41.134", "B 1.272 0.564 41.119", "N 1.272 4.247 42.578", "B 1.272 2.675 42.604", "N 0.000 2.142 43.355", "B 0.000 0.561 43.317", "N 0.000 4.252 44.755", "B 0.000 2.702 44.820", "N 1.272 2.140 45.564", "B 1.272 0.545 45.516", "B 1.272 4.181 47.085", "N 1.272 2.586 47.037", "B 0.000 2.024 47.781", "N 0.000 0.473 47.846", "B 0.000 4.165 49.284", "N 0.000 2.583 49.247", "B 1.272 2.050 49.997", "N 1.272 0.478 50.024", "B 1.272 4.162 51.482", "N 1.272 2.584 51.467", "B 0.000 2.055 52.207", "N 0.000 0.480 52.217", "B 0.000 4.161 53.682", "N 0.000 2.585 53.677", "B 1.272 2.057 54.413", "N 1.272 0.481 54.416", "B 1.272 4.161 55.884", "N 1.272 2.585 55.882", "B 0.000 2.057 56.617", "N 0.000 0.481 56.618", "B 0.000 4.161 58.086", "N 0.000 2.585 58.086", "B 1.272 2.057 58.820", "N 1.272 0.481 58.821", "B 1.272 4.161 60.289", "N 1.272 2.585 60.289", "B 0.000 2.057 61.024", "N 0.000 0.481 61.024"]}, "run_times": ["r²SCAN relaxation of the perfect crystal, in the DFT code (4 atoms): 9 s on 8 vCPUs (AMD EPYC).", "a search of a boundary's structures on the learned potential PET-MAD (112 atoms): 187 s on 16 vCPUs (AMD EPYC).", "r²SCAN relaxation of a fault, with single points of it and of the perfect crystal, in the DFT code (112 atoms): 2,667 s on 16 vCPUs (Intel Xeon).", "HSE06 single points on r²SCAN's structures, in the DFT code (112 atoms): 1,710 s on 32 vCPUs (Intel Xeon).", "PBEsol search for the perfect crystal's volume, in the DFT code (4 atoms): 8 s on 8 vCPUs (Intel Xeon).", "PBEsol single points on r²SCAN's structures, in the DFT code, 2 runs (112 atoms): 50 to 105 s each on 16 vCPUs (AMD EPYC).", "LDA search for the perfect crystal's volume, in the DFT code (4 atoms): 10 s on 8 vCPUs (Intel Xeon).", "LDA single points on r²SCAN's structures, in the DFT code, 2 runs (112 atoms): 59 to 106 s each on 16 vCPUs (AMD EPYC).", "TASK single points on r²SCAN's structures, in the DFT code, 2 runs (112 atoms): 130 to 135 s each on 16 vCPUs (AMD EPYC)."]}